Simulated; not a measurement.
{"formula": "TlInTe2", "space_group": "I4/mcm", "property": "relaxed structure and ground state", "method": {"name": "AM05", "program": "VASP 6.6.1", "in_general": "The crystal is relaxed with density functional theory in VASP, a plane-wave PAW code, using AM05, a GGA functional, with spin. DFT starts from a learned potential's guess (PET-MAD or PET-OMat) where that lies near the starting structure, and from the starting structure too where the guess goes far. A few collinear magnetic orders are tried wherever a moment survives, and the relaxation keeps the starting symmetry unless such an order lowers it. All this is at 0 K, for perfectly ordered crystals, without zero-point energy, spin–orbit coupling, a Hubbard U or long-range dispersion forces. VASP gives the energies, forces and stresses, and our own optimiser moves the atoms and the cell, with the stress corrected for the finite cutoff.", "caveats": ["Spin–orbit coupling, which is left out, may narrow or close this gap. In our tests on 202 insulators with thallium, pooled over methods from PBE and r²SCAN to hybrids and G₀W₀, it took 0.15 eV off the gap in the median, and up to 1.0."]}, "values": {"volume_Å3_per_atom": 32.34, "density_g_per_cm3": 7.37, "formation_energy_eV_per_atom": -0.336, "band_gap_eV": 0.35, "least_direct_gap_eV": 0.53, "magnetic_order": "none"}, "structure": {"cell": {"a": 8.497, "c": 7.167}, "sites": [["Tl", "4a", 0, 0, 0.25], ["In", "4b", 0, 0.5, 0.25], ["Te", "8h", 0.1819, 0.6819, 0]], "relaxed_in": "AM05", "starting_structure": "a measured one from the Crystallography Open Database", "before_relaxation": {"space_group": "I4/mcm", "cell": {"a": 8.478, "c": 7.185}, "sites": [["Tl", "4a", 0, 0, 0.25], ["In", "4b", 0, 0.5, 0.25], ["Te", "8h", 0.18, 0.68, 0]]}}, "measured": ["Measured at an unlisted temperature: a = 8.478 Å and c = 7.185 Å (Banys et al., Materials Letters 9, 269, 1990; COD 1537729). The relaxed volume is 0.2% larger. In the measured cell, the relaxed fractional coordinates put every atom within 0.03 Å of its measured place."], "notes_on_the_results": {"notes": ["Relaxed TlInTe₂: space group I4/mcm, 8 atoms in the primitive cell, 32.34 Å³ per atom, 7.37 g/cm³", "Neighbours: Tl has 2 Tl at 3.58 Å and 8 Te at 3.59 Å. In has 4 Te at 2.83 Å [InTe₄ tetrahedron, angles 101 to 114°]. Te has 2 In at 2.83 Å (79° apart) and 4 Tl at 3.59 Å. The shortest In–In distance is 3.58 Å.", "Formation energy: −0.336 eV per atom, from hcp Tl (space group P6_3/mmc), tetragonal In (space group I4/mmm) and trigonal Te (space group P3_121).", "Magnetism: no moments survive from a start with parallel spins.", "Band gap (AM05): 0.35 eV, indirect, from the zone-boundary point k = (1, 0, 0) to a point near k = (0.5, 0.5, 0.26). The least direct gap is 0.53 eV, at a point near k = (1, 0, 0.11). Spin–orbit coupling, which is left out, may narrow or close this gap. In our tests on 202 insulators with thallium, pooled over methods from PBE and r²SCAN to hybrids and G₀W₀, it took 0.15 eV off the gap in the median, and up to 1.0. Here k is in the reciprocal axes of the conventional cell."]}, "run_times": {"this_calculation": ["VASP, AM05 single point (8 atoms, 3×3×3 k-mesh, spin-polarised, light settings): 32 s on 16 vCPUs (AMD EPYC).", "The learned potential PET-OMat, finite-difference Hessian to precondition DFT's relaxation, 2 runs (8 atoms): 8 to 9 s each on 4 vCPUs (AMD EPYC).", "VASP, AM05 relaxation, 2 runs (8 atoms): 98 s (3×3×3 k-mesh, 4 steps) and 2.4 min (5×5×5 k-mesh, 3 steps) on 16 vCPUs.", "VASP, AM05 single point with band energies (8 atoms, 5×5×5 k-mesh, bands at 125 k-points): 3.0 min on 16 vCPUs (Intel Xeon).", "Together these used 2.0 vCPU-hours."]}}